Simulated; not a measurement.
{"material": "amorphous Ho₂O₃ on monolayer MoS₂", "family": "amorphous insulators on monolayer channels", "design": {"channel": "MoS2", "host": "Ho", "guest": null, "share": 0.3, "nitrogen": 0}, "what": "one periodic stack of amorphous Ho₂O₃ and monolayer MoS₂, with two interfaces", "formula": "Ho42Mo12H8O67S24", "method": "A stack is periodic, with one perfect trigonal prismatic sheet of 12 formula units between the two faces of a film of the insulator. The film was melted and quenched alone by the learned potential PET-MAD, with every mass set to 25 u, and four hydrogens on each face, which extra anions balance (two H₂O in an oxide). Restraints kept it within 21 Å, the anions apart, and each hydrogen on an anion near its face. That potential, with D3's dispersion, laid the sheet on the film and set the stack's height. Then r²SCAN+rVV10 relaxed its atoms for up to about eight steps at Γ, and r²SCAN at one other k-point lined up the sheet and the film's middle by the potentials at their atoms. The insulator's edges are medians over 6 cells of the glass alone, which PET-MAD quenched and r²SCAN relaxed. They are from PBE0 with 1/ε∞ of exact exchange, in one snapshot of PET-MAD's zero-point and 300 K vibrations. The sheet is cut from the 2H crystal, as r²SCAN+rVV10 relaxes that. Its edges are the free sheet's in HSE06, each moved as spin–orbit coupling moves r²SCAN's. The code is our DFT code, but for the crystal, the spin–orbit shifts and the glass's ε∞, which are VASP's.", "check_against_measurements": {"summary": "This method failed its check, against 20 barriers for holes by photoemission on MoS₂ and WS₂ of one or more layers. A change of insulator was 1.31 eV off (root mean square), where 0.5 was allowed and predicting no change gives 1.28. The values were 1.0 eV off, and the worst, one each of TiO₂ and ZnO, 2.5 eV. Three changes of channel on silica were 0.95 eV off, against 0.57. Six conduction edges by internal photoemission were from 0.4 eV too low to 1.4 eV too high. These figures are from before hydrogen was tethered to the anions in the melt. The channel's gap, which the barrier for electrons subtracts, is unchecked, as are the density, the permittivity and the bonds.", "properties": {}}, "known_limit": "Where our DFT code holds a lanthanide's 4f shell in the core, it uses pslibrary's PAW files with an added f projector. That projector was set by agreement with VASP, so a repeat in VASP isn't wholly independent.", "caveats": ["The barriers rest on the dipoles of the film's faces, which the potential and the assumed amount of hydrogen set, and the standard errors leave that out. The potential feels no long-range field, and nothing keeps a film unpolarised. So a stack's barriers are for the film's middle, between faces whose own can differ by 2 eV. An insulator that is grown on a sheet may meet it quite differently, and its screening of the sheet's gap isn't included.", "A stack has a gap if r²SCAN gives it over 0.3 eV at its one k-point. The others are averaged in, and the mean is unsound if they are the majority.", "The learned potential treated Ho as Y. DFT has Ho with its 4f shell in the core, so the edges leave out any 4f levels.", "By our own rule, a cell is partly crystallised if its cations' strongest Bragg peak is over half a perfect crystal's. Glassy ones have 0.15 to 0.4 of it, and some lie between.", "The hybrid's gaps of these glasses can miss those of real films by about 2 eV either way. Silica's is 9.9 eV against a measured 8.9 (Afanas'ev and Stesmans, 2000).", "The quick quench leaves defects in some films, such as molecules of water, or silicon with under four anions."], "this_stack": {"electron_barrier_ev": 2.801, "hole_barrier_ev": 0.355, "r2scan_gap_at_one_k_point_ev": 0.818}, "mean_of_all_stacks": {"electron_barrier_ev": 3.129, "hole_barrier_ev": 0.026, "percent_with_a_gap": 100.0}, "partly_crystallised": false, "strongest_bragg_peak_of_the_cations": 0.5, "closest_pair_across_without_hydrogen": {"atoms": "S–O", "angstrom": 2.94}, "hydrogens_on_no_anion": 0, "oxygens_with_two_or_more_hydrogens": 0, "quench_ps": 15.0, "structure_from_learned_potential": {"lattice_angstrom": [[11.0, 0.0, 0.0], [-5.5, 9.526, 0.0], [0.0, 0.0, 23.18]], "sites_fractional": [["Mo", 0.162, 0.6573, 0.0638], ["S", 0.827, 0.3264, 0.999], ["S", 0.8281, 0.3233, 0.131], ["Mo", 0.3271, 0.9902, 0.0643], ["S", 0.9947, 0.6581, 0.9971], ["S", 0.9962, 0.6581, 0.1311], ["Mo", 0.1623, 0.1574, 0.0638], ["S", 0.8281, 0.8234, 0.9974], ["S", 0.8276, 0.824, 0.1318], ["Mo", 0.3285, 0.4921, 0.0629], ["S", 0.9959, 0.1562, 0.9976], ["S", 0.995, 0.1579, 0.1306], ["Mo", 0.4937, 0.8239, 0.0638], ["S", 0.1599, 0.4893, 0.9966], ["S", 0.1627, 0.4914, 0.1306], ["Mo", 0.4935, 0.3244, 0.0627], ["S", 0.1608, 0.9905, 0.9968], ["S", 0.1619, 0.9918, 0.1317], ["Mo", 0.6606, 0.6587, 0.0641], ["S", 0.3278, 0.324, 0.9958], ["S", 0.3287, 0.3268, 0.1289], ["Mo", 0.8278, 0.9896, 0.0641], ["S", 0.4954, 0.659, 0.9963], ["S", 0.4941, 0.6586, 0.1309], ["Mo", 0.66, 0.1566, 0.0641], ["S", 0.3274, 0.8242, 0.9967], ["S", 0.3277, 0.8237, 0.1312], ["Mo", 0.8273, 0.4923, 0.0646], ["S", 0.4935, 0.1564, 0.9968], ["S", 0.4946, 0.1593, 0.1305], ["Mo", 0.9947, 0.8245, 0.0646], ["S", 0.6614, 0.4925, 0.9966], ["S", 0.6577, 0.4914, 0.1301], ["Mo", 0.9958, 0.3243, 0.0642], ["S", 0.6612, 0.9904, 0.9968], ["S", 0.6606, 0.9905, 0.1311], ["Ho", 0.6067, 0.4236, 0.6676], ["O", 0.98, 0.5721, 0.3486], ["Ho", 0.7362, 0.345, 0.7892], ["Ho", 0.1741, 0.2953, 0.5713], ["Ho", 0.1878, 0.0059, 0.2968], ["O", 0.673, 0.0753, 0.6082], ["O", 0.5089, 0.2466, 0.8457], ["O", 0.6354, 0.1025, 0.794], ["Ho", 0.1219, 0.9005, 0.5699], ["Ho", 0.2368, 0.1839, 0.4309], ["O", 0.9232, 0.1663, 0.5518], ["Ho", 0.4721, 0.6099, 0.6102], ["O", 0.8087, 0.2815, 0.6996], ["O", 0.2049, 0.2251, 0.864], ["O", 0.6343, 0.8319, 0.7821], ["O", 0.135, 0.2929, 0.4748], ["O", 0.3965, 0.3771, 0.6388], ["O", 0.482, 0.973, 0.4729], ["O", 0.0672, 0.4075, 0.6225], ["Ho", 0.1611, 0.6723, 0.2942], ["O", 0.8114, 0.6665, 0.3948], ["Ho", 0.9447, 0.8612, 0.4432], ["O", 0.8127, 0.9728, 0.6737], ["Ho", 0.0421, 0.4082, 0.7172], ["O", 0.7967, 0.4812, 0.2427], ["O", 0.8268, 0.9856, 0.4394], ["Ho", 0.8456, 0.0376, 0.3309], ["Ho", 0.269, 0.7829, 0.681], ["O", 0.5894, 0.5407, 0.3004], ["O", 0.7294, 0.1354, 0.2951], ["Ho", 0.3181, 0.5046, 0.4553], ["O", 0.226, 0.0999, 0.7576], ["Ho", 0.9334, 0.6941, 0.6889], ["O", 0.4054, 0.6869, 0.6809], ["O", 0.1384, 0.8935, 0.6672], ["O", 0.4489, 0.2069, 0.4192], ["O", 0.0602, 0.801, 0.2641], ["O", 0.0626, 0.4511, 0.2608], ["Ho", 0.5992, 0.8562, 0.4522], ["O", 0.6789, 0.4665, 0.4761], ["O", 0.5917, 0.9142, 0.3646], ["O", 0.691, 0.6333, 0.6257], ["Ho", 0.0867, 0.3322, 0.8481], ["Ho", 0.4143, 0.6558, 0.7762], ["O", 0.4383, 0.9995, 0.6914], ["Ho", 0.2517, 0.8467, 0.4402], ["Ho", 0.8416, 0.6786, 0.3013], ["Ho", 0.1069, 0.6741, 0.8206], ["Ho", 0.5418, 0.7119, 0.3221], ["O", 0.0167, 0.7018, 0.4837], ["O", 0.9626, 0.1307, 0.7865], ["Ho", 0.0772, 0.0006, 0.8409], ["Ho", 0.5682, 0.116, 0.3647], ["O", 0.2227, 0.4161, 0.7665], ["Ho", 0.7979, 0.6012, 0.5505], ["O", 0.8755, 0.2023, 0.8913], ["Ho", 0.9193, 0.2223, 0.4569], ["O", 0.0749, 0.0114, 0.3731], ["O", 0.0393, 0.1147, 0.2682], ["O", 0.5014, 0.2602, 0.7336], ["Ho", 0.7665, 0.0115, 0.837], ["O", 0.1717, 0.985, 0.4809], ["Ho", 0.5112, 0.2612, 0.5136], ["O", 0.9737, 0.6381, 0.6026], ["O", 0.297, 0.529, 0.5511], ["O", 0.7585, 0.5325, 0.7388], ["O", 0.2366, 0.5825, 0.8619], ["O", 0.2603, 0.7933, 0.5819], ["O", 0.8974, 0.84, 0.541], ["O", 0.7689, 0.8302, 0.2957], ["O", 0.9422, 0.8383, 0.7581], ["Ho", 0.7442, 0.6994, 0.8064], ["O", 0.375, 0.3403, 0.5053], ["Ho", 0.8766, 0.5063, 0.4317], ["O", 0.5794, 0.8123, 0.5511], ["Ho", 0.5578, 0.353, 0.2567], ["Ho", 0.1211, 0.5836, 0.5448], ["O", 0.0025, 0.2679, 0.3609], ["Ho", 0.8394, 0.2954, 0.5966], ["Ho", 0.3673, 0.3204, 0.7962], ["O", 0.9231, 0.4074, 0.51], ["O", 0.5307, 0.6473, 0.4171], ["Ho", 0.328, 0.1295, 0.6651], ["Ho", 0.4744, 0.9525, 0.5668], ["O", 0.328, 0.3777, 0.3784], ["Ho", 0.6647, 0.0426, 0.704], ["O", 0.965, 0.4218, 0.8052], ["O", 0.52, 0.5412, 0.8037], ["O", 0.8533, 0.8826, 0.8664], ["Ho", 0.8016, 0.9558, 0.5826], ["Ho", 0.5637, 0.454, 0.3932], ["Ho", 0.3989, 0.0271, 0.7907], ["O", 0.6518, 0.3497, 0.3356], ["O", 0.0727, 0.6241, 0.7241], ["O", 0.2344, 0.6451, 0.4573], ["Ho", 0.0136, 0.0331, 0.7102], ["O", 0.8549, 0.5849, 0.8504], ["O", 0.6766, 0.3673, 0.5889], ["O", 0.3188, 0.2711, 0.2613], ["O", 0.1218, 0.1037, 0.6226], ["O", 0.3759, 0.0872, 0.5769], ["O", 0.4397, 0.1104, 0.2753], ["O", 0.3206, 0.7974, 0.7772], ["Ho", 0.1868, 0.3682, 0.3027], ["O", 0.7708, 0.2653, 0.4103], ["Ho", 0.8691, 0.3527, 0.3096], ["O", 0.2712, 0.884, 0.3505], ["O", 0.1952, 0.895, 0.8475], ["O", 0.3208, 0.609, 0.3066], ["H", 0.8501, 0.5079, 0.2075], ["H", 0.0088, 0.1, 0.2287], ["H", 0.4706, 0.0567, 0.2532], ["H", 0.2784, 0.2452, 0.2233], ["H", 0.2809, 0.6225, 0.8983], ["H", 0.5029, 0.2438, 0.8872], ["H", 0.848, 0.5805, 0.8919], ["H", 0.8426, 0.2401, 0.9208]]}, "structure_after_r2scan": {"lattice_angstrom": [[11.0, 0.0, 0.0], [-5.5, 9.526, 0.0], [0.0, 0.0, 23.18]], "sites_fractional": [["Mo", 0.0963, 0.5737, 0.063], ["S", 0.7605, 0.2416, 0.9975], ["S", 0.7619, 0.2413, 0.1319], ["Mo", 0.2609, 0.9077, 0.0628], ["S", 0.9281, 0.573, 0.996], ["S", 0.9317, 0.5768, 0.1295], ["Mo", 0.0932, 0.0726, 0.0619], ["S", 0.7608, 0.7403, 0.9955], ["S", 0.762, 0.7408, 0.131], ["Mo", 0.2615, 0.4075, 0.063], ["S", 0.9271, 0.0744, 0.9956], ["S", 0.928, 0.0733, 0.1304], ["Mo", 0.4288, 0.7412, 0.0633], ["S", 0.0951, 0.4063, 0.9955], ["S", 0.096, 0.4077, 0.1311], ["Mo", 0.4279, 0.2403, 0.0628], ["S", 0.0943, 0.907, 0.9944], ["S", 0.0946, 0.9084, 0.1301], ["Mo", 0.5952, 0.5746, 0.0636], ["S", 0.2618, 0.2409, 0.9953], ["S", 0.2583, 0.2375, 0.1285], ["Mo", 0.7615, 0.9069, 0.0631], ["S", 0.4288, 0.5744, 0.9957], ["S", 0.4279, 0.5743, 0.1309], ["Mo", 0.5949, 0.0744, 0.0639], ["S", 0.2622, 0.7414, 0.9958], ["S", 0.2617, 0.7413, 0.1308], ["Mo", 0.7617, 0.4077, 0.0643], ["S", 0.4288, 0.0741, 0.9955], ["S", 0.4271, 0.0737, 0.1306], ["Mo", 0.9282, 0.7417, 0.0627], ["S", 0.5958, 0.408, 0.9961], ["S", 0.5932, 0.4064, 0.131], ["Mo", 0.9284, 0.2412, 0.0637], ["S", 0.5957, 0.9085, 0.9956], ["S", 0.5952, 0.9073, 0.1309], ["Ho", 0.629, 0.4706, 0.6695], ["O", 0.9847, 0.5891, 0.351], ["Ho", 0.7522, 0.3605, 0.7799], ["Ho", 0.1763, 0.3169, 0.5742], ["Ho", 0.1813, 0.0081, 0.2986], ["O", 0.6895, 0.1012, 0.6058], ["O", 0.5304, 0.269, 0.8414], ["O", 0.658, 0.1247, 0.7908], ["Ho", 0.1457, 0.9277, 0.5703], ["Ho", 0.2638, 0.2014, 0.4319], ["O", 0.9429, 0.1901, 0.5546], ["Ho", 0.4874, 0.6335, 0.6003], ["O", 0.8292, 0.3019, 0.6995], ["O", 0.2252, 0.2465, 0.8608], ["O", 0.6628, 0.8563, 0.7797], ["O", 0.1592, 0.2971, 0.4786], ["O", 0.4242, 0.3965, 0.6267], ["O", 0.4947, 0.9791, 0.4667], ["O", 0.0827, 0.4287, 0.6251], ["Ho", 0.1671, 0.6866, 0.2989], ["O", 0.8282, 0.6895, 0.4018], ["Ho", 0.9653, 0.8872, 0.4462], ["O", 0.8372, 0.0049, 0.6713], ["Ho", 0.0624, 0.4305, 0.719], ["O", 0.7934, 0.4889, 0.2487], ["O", 0.845, 0.0079, 0.4436], ["Ho", 0.8557, 0.0555, 0.3343], ["Ho", 0.2988, 0.8099, 0.6785], ["O", 0.6098, 0.5655, 0.3108], ["O", 0.7396, 0.1548, 0.3001], ["Ho", 0.3201, 0.5171, 0.4504], ["O", 0.2512, 0.1302, 0.7543], ["Ho", 0.9729, 0.7246, 0.6917], ["O", 0.43, 0.7076, 0.6756], ["O", 0.171, 0.9217, 0.6679], ["O", 0.4757, 0.2284, 0.4352], ["O", 0.0613, 0.8054, 0.2644], ["O", 0.0698, 0.4702, 0.263], ["Ho", 0.6184, 0.8709, 0.4524], ["O", 0.7133, 0.4919, 0.4826], ["O", 0.6197, 0.9349, 0.3665], ["O", 0.7035, 0.6675, 0.6212], ["Ho", 0.11, 0.3563, 0.8462], ["Ho", 0.4458, 0.6814, 0.7683], ["O", 0.4611, 0.0253, 0.691], ["Ho", 0.2648, 0.8618, 0.4411], ["Ho", 0.8491, 0.6908, 0.3083], ["Ho", 0.1412, 0.7011, 0.8201], ["Ho", 0.5549, 0.7303, 0.3246], ["O", 0.0336, 0.7245, 0.4895], ["O", 0.9892, 0.1661, 0.7809], ["Ho", 0.104, 0.0226, 0.8342], ["Ho", 0.5947, 0.1449, 0.3816], ["O", 0.2475, 0.4455, 0.7665], ["Ho", 0.8273, 0.6369, 0.5537], ["O", 0.9002, 0.2236, 0.8926], ["Ho", 0.9444, 0.2416, 0.4593], ["O", 0.0897, 0.0352, 0.3763], ["O", 0.0673, 0.1402, 0.2704], ["O", 0.5283, 0.2914, 0.7298], ["Ho", 0.7975, 0.042, 0.8306], ["O", 0.1904, 0.0005, 0.4804], ["Ho", 0.5318, 0.3166, 0.5263], ["O", 0.0016, 0.6715, 0.6053], ["O", 0.3021, 0.5447, 0.5475], ["O", 0.7917, 0.5649, 0.7392], ["O", 0.2481, 0.597, 0.8654], ["O", 0.2872, 0.8221, 0.5803], ["O", 0.9231, 0.8718, 0.5432], ["O", 0.7883, 0.8505, 0.2993], ["O", 0.9666, 0.8733, 0.7547], ["Ho", 0.775, 0.7303, 0.8033], ["O", 0.4337, 0.4185, 0.4918], ["Ho", 0.9022, 0.5299, 0.4374], ["O", 0.5947, 0.8381, 0.55], ["Ho", 0.5631, 0.3767, 0.2673], ["Ho", 0.1399, 0.6102, 0.5459], ["O", 0.0162, 0.2881, 0.3633], ["Ho", 0.8571, 0.3206, 0.5979], ["Ho", 0.3907, 0.3433, 0.7941], ["O", 0.9493, 0.4272, 0.5128], ["O", 0.5356, 0.6652, 0.4169], ["Ho", 0.3562, 0.1577, 0.6629], ["Ho", 0.495, 0.9839, 0.5604], ["O", 0.3404, 0.3863, 0.3764], ["Ho", 0.6858, 0.0664, 0.7004], ["O", 0.9791, 0.4429, 0.8053], ["O", 0.5509, 0.5636, 0.7916], ["O", 0.8829, 0.9171, 0.8634], ["Ho", 0.8151, 0.9765, 0.5813], ["Ho", 0.581, 0.4803, 0.4053], ["Ho", 0.4236, 0.0499, 0.7871], ["O", 0.6521, 0.3575, 0.3449], ["O", 0.1059, 0.6503, 0.7248], ["O", 0.2278, 0.6531, 0.4556], ["Ho", 0.0386, 0.0637, 0.7063], ["O", 0.923, 0.6665, 0.8512], ["O", 0.7069, 0.4084, 0.5968], ["O", 0.3552, 0.3611, 0.249], ["O", 0.1501, 0.1302, 0.622], ["O", 0.3972, 0.1148, 0.5744], ["O", 0.4095, 0.1382, 0.2694], ["O", 0.3536, 0.8208, 0.7751], ["Ho", 0.2027, 0.3917, 0.3044], ["O", 0.7949, 0.288, 0.4159], ["Ho", 0.8794, 0.3695, 0.3145], ["O", 0.2697, 0.8974, 0.3517], ["O", 0.2285, 0.9253, 0.8423], ["O", 0.33, 0.6278, 0.3139], ["H", 0.8579, 0.5193, 0.2167], ["H", 0.0347, 0.1281, 0.231], ["H", 0.4537, 0.0833, 0.2601], ["H", 0.3008, 0.2906, 0.2201], ["H", 0.303, 0.639, 0.8995], ["H", 0.5267, 0.2648, 0.8829], ["H", 0.9269, 0.691, 0.8914], ["H", 0.8596, 0.2817, 0.9008]]}, "definitions": "The barrier for holes is the channel's valence edge less the insulator's, and that for electrons is the insulator's conduction edge less the channel's. By our own rule, the glass's valence edge passes over one filled level for every 20 anions, which in oxides usually puts it 0.2 to 0.7 eV under the highest, and with nitrogen can put it further. Its conduction edge passes over up to as many empty levels that are spread over fewer than ten atoms.", "run_times": ["r²SCAN and HSE06 on the channel in our DFT code, 2 runs (3 to 12 atoms): 8 to 30 s each on 16 vCPUs (AMD EPYC, Intel Xeon).", "melt, quench and vibrations of the glass with PET-MAD, 6 runs (95 atoms): 888 to 1,069 s each on 4 vCPUs (Intel Xeon).", "r²SCAN relaxation of the glass in our DFT code, 6 runs (95 atoms): 86 to 418 s each on 16 vCPUs (AMD EPYC).", "levels of the glass in our DFT code, once with HSE06 and twice with dielectric-dependent PBE0, 6 runs (95 atoms): 182 to 625 s each on 16 vCPUs (AMD EPYC, Intel Xeon).", "melt and quench of the film with PET-MAD, 16 runs (117 atoms): 702 to 1,841 s each on 4 vCPUs (AMD EPYC, Intel Xeon).", "relaxation of the sheet on the film with PET-MAD and D3, 16 runs (153 atoms): 161 to 527 s each on 4 vCPUs (AMD EPYC, Intel Xeon).", "r²SCAN+rVV10 relaxation of the stack in our DFT code, 16 runs (153 atoms): 70 to 202 s each on 16 vCPUs (AMD EPYC, Intel Xeon)."]}